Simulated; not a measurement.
{"reaction": "PtMe2(cod) + H2O → PtMe(OH)(cod) + CH4", "what": "Exchange of Me in (1,5-cyclooctadiene)dimethylplatinum with H2O, in the gas", "ligands": {"Me": "methyl", "cod": "1,5-cyclooctadiene", "OH": "hydroxo"}, "about": "Each species is calculated as one uncharged molecule in vacuum, in its lowest form found, whatever its form in a real solid, liquid or vapour. Molecules are chosen to fill series, and some have never been made.", "series": ["Exchange of Me in PtMe2(cod) with a co-reactant, in the gas"], "method": {"program": "The DFT code, in Gaussian basis sets, with all electrons and scalar relativity (X2C).", "structures": "Shapes, conformers and spins were searched with the learned potential OrbMol-v2. The lowest few of each spin were then relaxed in PBE0-D3(BJ), which also gave the harmonic vibrations. That used x2c-TZVPPall on C and H, and the energies' basis on other atoms.", "energies": "Single points on those structures, each with a search for lower electronic states, in x2c-TZVPPall (quadruple zeta from K on) with added diffuse functions, and with no counterpoise correction. Open shells are unrestricted, and so is a singlet where that lowers it. Each species has the spin that is lowest in ωB97M-V, which is the main method. ωB97M(2) is a double hybrid. Its second-order term can fail badly for a partly filled d shell, above all in the first row.", "CCSD(T)": "On restricted Hartree–Fock orbitals, in x2c-TZVPPall, plus MP2's change on going to x2c-QZVPPall with added diffuse functions. Hf to Hg instead have cc-pwCVTZ-PP and cc-pwCVQZ-PP, with core potentials. The valence is correlated, with any shells just under it, and the rest is frozen. It isn't extrapolated to a complete basis.", "thermal_terms": "An ideal gas at 1 bar, of rigid rotors with PBE0-D3(BJ)'s unscaled harmonic vibrations. The entropy of modes under about 100 cm⁻¹ is damped by Grimme's formula. Only one conformer counts, so entropies and free energies of floppy molecules are rough. All the methods share these terms, and the spin–orbit shift.", "charges_and_bond_orders": "Intrinsic charges and spin populations come from the DFT code's own form of intrinsic atomic orbitals, and bond orders are Wiberg–Mayer indices in similar orbitals.", "spin_orbit_coupling": "Its shift is that of self-consistent two-component PBE0, in a triple-zeta basis with spin–orbit core potentials on heavy atoms. A light degenerate radical has its first-order lowering instead, and a free F, Cl or Br atom has its hydride's shift plus that lowering (an atom's from the DFT code's built-in PBE atom)."}, "check_against_measurements": "This reaction counts as unchecked, as the check had too few cases like it. On 30 measured exchange enthalpies (nearly all the mean, per ligand, of replacing all of a centre's halides, methyls or hydrides with HF or water), ωB97M-V is off by a mean of 5 kJ/mol (11%), and passes the marks that were set beforehand.", "check_of_the_search": "Of 139 random reactions that were searched again, with 2.5 times the effort and other random starts, 0 of 263 species and 2 of 32 saddles came out over 4 kJ/mol lower. The largest fall in a barrier was 41 kJ/mol (13%). The reaction enthalpies moved by a mean of 0.1 kJ/mol (0.04%). That leaves out 1 whose repeat hadn't ended.", "products_less_reactants": {"enthalpy_at_298_K_kJ_per_mol": {"ωB97M-V": -24.5, "PBE0-D3(BJ)": -24.8, "r²SCAN-D4": -38.4, "ωB97M(2)": -27.4, "CCSD(T)": -24.5}, "agreement": "The 5 values agree on its sign. They span 14 kJ/mol, or 57% of ωB97M-V's.", "its_parts_kJ_per_mol": {"ωB97M-V electronic energy": -26.5, "spin–orbit shift": 0.0, "PBE0-D3(BJ) zero-point energy": 3.9, "heating to 298 K": -1.8}, "PBE0-D3(BJ)_entropy_at_298_K_J_per_mol_K": -10, "ωB97M-V_Gibbs_energy_at_1_bar_kJ_per_mol": {"298 K": -22, "500 K": -19, "700 K": -17}, "D3(BJ)_dispersion's_part_of_PBE0's_value_kJ_per_mol": 4.7}, "barrier": {"path": "One step, in the reactant's spin, in which one molecule of the co-reactant binds to the centre, and passes a hydrogen to the leaving ligand's donor atom. No other mechanism was searched, and one may be faster. Any complex of the two reactants isn't calculated here. Where a Lewis acid meets a base such as NH3 or H2O, the barrier from their complex can be higher by 100 kJ/mol or more.", "search": "It's the lowest found in 24 tries with the learned potential OrbMol-v2, refined in PBE0-D3(BJ). Only the potential's own saddle, which lies close by, was followed downhill to both sides.", "check_against_measurements": "This kind of step is unchecked, as the check had no such case. A check on 9 measured activation energies (of β-hydride elimination from alkyls of B, Al and Ga, and of the decay of SiH4, Si2H6 and GeH4) missed its marks, as only 5 gave a saddle in PBE0. With ωB97M-V added for such saddles, 9 of the same cases give one, and ωB97M-V is off by a mean of 10 kJ/mol (6.3%), and most on Si2H6, whose saddle lies under its products. Its changes between like molecules are 83% off, and too few are clear for a verdict.", "from_the_separate_reactants_to_the_saddle_without_tunnelling": {"enthalpy_at_298_K_kJ_per_mol": {"ωB97M-V": 131.0, "PBE0-D3(BJ)": 121.9, "r²SCAN-D4": 110.6, "ωB97M(2)": 128.4, "CCSD(T)": 134.4}, "agreement": "The 5 values agree on its sign. They span 24 kJ/mol, or 18% of ωB97M-V's.", "its_parts_kJ_per_mol": {"ωB97M-V electronic energy": 140.2, "spin–orbit shift": -0.6, "PBE0-D3(BJ) zero-point energy": -3.2, "heating to 298 K": -5.3}, "PBE0-D3(BJ)_entropy_at_298_K_J_per_mol_K": -156, "ωB97M-V_Gibbs_energy_at_1_bar_kJ_per_mol": {"298 K": 177, "500 K": 209, "700 K": 241}, "D3(BJ)_dispersion's_part_of_PBE0's_value_kJ_per_mol": -11.4}, "saddle_in_PBE0-D3(BJ)": {"imaginary_wavenumber_cm⁻¹": 1320, "breaking": [{"bond": "O–H", "length_Å": 1.276, "order": 0.36}, {"bond": "Pt–C", "length_Å": 2.399, "order": 0.19}], "forming": [{"bond": "C–H", "length_Å": 1.363, "order": 0.48}, {"bond": "Pt–O", "length_Å": 2.265, "order": 0.21}], "moving_hydrogen's_intrinsic_charge_e": 0.27, "centre's_intrinsic_charge_e": 0.99, "atoms_Å": "Pt 0.000 0.000 0.000; C 1.144 -0.104 -2.107; H 1.082 0.706 -2.836; H 2.062 -0.674 -2.265; H 0.308 -0.777 -2.320; C -1.037 1.585 -0.771; H -0.399 2.470 -0.783; H -1.936 1.812 -0.195; H -1.327 1.360 -1.799; C -0.814 -0.906 2.784; C 0.711 -1.033 2.753; C 1.277 -1.261 1.379; C 0.774 -2.120 0.435; C -0.396 -3.042 0.661; C -1.725 -2.437 0.198; C -1.789 -0.941 0.369; C -1.364 -0.226 1.542; H -1.098 -0.325 3.663; H -1.287 -1.882 2.910; H 1.150 -0.105 3.125; H 1.050 -1.825 3.431; H 2.254 -0.827 1.197; H 1.390 -2.317 -0.436; H -0.443 -3.308 1.718; H -0.217 -3.974 0.122; H -2.564 -2.919 0.715; H -1.861 -2.649 -0.865; H -2.594 -0.482 -0.199; H -1.880 0.710 1.735; O 1.900 1.232 0.035; H 1.562 0.638 -1.042; H 1.670 2.161 -0.032"}}, "rates": {"method": "Transition-state theory for this one path, with no tunnelling or recrossing, for a free precursor molecule in 100 Pa of the co-reactant. It's capped where the step or its reverse would outrun the collisions of hard spheres 5 Å across. Where the two bind by over about 90 kJ/mol, most of the precursor can be held as their complex, and reacts more slowly than this. It's the forward rate alone, in the high-pressure limit, so a small molecule at a reactor's pressure can be far slower, and a surface far faster. The rates aren't checked against measurements, and an error of 10 kJ/mol changes one 8-fold at 300 °C. The methods share their entropies, whose error can be tenfold too, and isn't in the spread.", "200 °C": {"log10_of_the_rate_per_s": {"ωB97M-V": -12.7, "PBE0-D3(BJ)": -11.7, "r²SCAN-D4": -10.4, "ωB97M(2)": -12.4, "CCSD(T)": -13.0}, "spread_across_methods_in_powers_of_ten": 2.6, "in_ωB97M-V": {"set_by": "the saddle", "ΔH_kJ_per_mol": 131, "log10_of_the_prefactor_of_exp(−ΔH/RT)_per_s": 1.8}}, "300 °C": {"log10_of_the_rate_per_s": {"ωB97M-V": -10.1, "PBE0-D3(BJ)": -9.2, "r²SCAN-D4": -8.2, "ωB97M(2)": -9.8, "CCSD(T)": -10.4}, "spread_across_methods_in_powers_of_ten": 2.2, "in_ωB97M-V": {"set_by": "the saddle", "ΔH_kJ_per_mol": 132, "log10_of_the_prefactor_of_exp(−ΔH/RT)_per_s": 2.0}}, "400 °C": {"log10_of_the_rate_per_s": {"ωB97M-V": -8.2, "PBE0-D3(BJ)": -7.5, "r²SCAN-D4": -6.6, "ωB97M(2)": -8.0, "CCSD(T)": -8.5}, "spread_across_methods_in_powers_of_ten": 1.8, "in_ωB97M-V": {"set_by": "the saddle", "ΔH_kJ_per_mol": 133, "log10_of_the_prefactor_of_exp(−ΔH/RT)_per_s": 2.1}}}, "species": [{"species": "PtMe2(cod)", "name": "(1,5-cyclooctadiene)dimethylplatinum", "formula": "C10H18Pt", "spin": "singlet", "spins_tried": ["singlet", "triplet"], "starts_relaxed": {"by the learned potential": 46, "by DFT, until clearly higher": 3}, "in_PBE0-D3(BJ)": {"bonds_to_the_centre": [{"ligand": "Me", "count": 2, "distances_Å": {"Pt–C": 2.052}, "bond_order": 0.7, "relaxed_force_constant_N_per_m": 246, "ligand's_intrinsic_charge_e": -0.34}, {"ligand": "cod", "count": 1, "binds": "by 4 of its 4 possible donor atoms", "distances_Å": {"Pt–C": [2.199, 2.2, 2.223, 2.224]}, "sum_of_those_bonds'_orders": 1.37, "ligand's_intrinsic_charge_e": -0.09}], "angles_degrees": {"C–Pt–C": [86], "C–Pt–cod": [137]}, "centre's_charge_e": {"intrinsic": 0.76, "Bader": 0.41}, "dipole_moment_D": 3.68, "highest_filled_level_eV": -6.27, "orbital_gap_eV": 5.4, "zero_point_energy_kJ_per_mol": 672.9, "entropy_at_298_K_J_per_mol_K": 458, "strongest_harmonic_infrared_bands_[cm⁻¹,km/mol]": [[3016, 110], [3027, 66], [3076, 68], [3089, 60], [3112, 85]], "atoms_Å": "Pt 0.000 0.000 0.000; C 1.460 0.282 -1.415; H 2.051 1.163 -1.147; H 2.141 -0.571 -1.490; H 1.032 0.471 -2.402; C -0.978 1.571 -0.885; H -0.290 2.379 -1.144; H -1.772 1.978 -0.252; H -1.433 1.224 -1.818; C -0.377 -0.507 3.037; C 1.112 -0.679 2.710; C 1.383 -1.113 1.297; C 0.659 -2.043 0.577; C -0.496 -2.848 1.123; C -1.861 -2.201 0.861; C -1.856 -0.701 0.952; C -1.177 0.057 1.886; H -0.471 0.168 3.890; H -0.812 -1.454 3.356; H 1.619 0.277 2.858; H 1.573 -1.380 3.416; H 2.366 -0.849 0.919; H 1.114 -2.422 -0.332; H -0.350 -3.019 2.190; H -0.484 -3.836 0.659; H -2.613 -2.618 1.543; H -2.189 -2.463 -0.147; H -2.644 -0.206 0.392; H -1.460 1.100 1.971"}}, {"species": "H2O", "name": "water", "formula": "H2O", "smiles": "O", "spin": "singlet"}, {"species": "PtMe(OH)(cod)", "name": "(1,5-cyclooctadiene)(hydroxo)(methyl)platinum", "formula": "C9H16OPt", "spin": "singlet", "spins_tried": ["singlet", "triplet"], "starts_relaxed": {"by the learned potential": 54, "by DFT, until clearly higher": 4}, "in_PBE0-D3(BJ)": {"bonds_to_the_centre": [{"ligand": "Me", "count": 1, "distances_Å": {"Pt–C": 2.043}, "bond_order": 0.73, "relaxed_force_constant_N_per_m": 253, "ligand's_intrinsic_charge_e": -0.31}, {"ligand": "OH", "count": 1, "distances_Å": {"Pt–O": 1.957}, "bond_order": 0.55, "relaxed_force_constant_N_per_m": 315, "ligand's_intrinsic_charge_e": -0.54}, {"ligand": "cod", "count": 1, "binds": "by 4 of its 4 possible donor atoms", "distances_Å": {"Pt–C": [2.102, 2.114, 2.232, 2.26]}, "sum_of_those_bonds'_orders": 1.55, "ligand's_intrinsic_charge_e": -0.08}], "angles_degrees": {"C–Pt–O": [90], "C–Pt–cod": [139], "O–Pt–cod": [131]}, "centre's_charge_e": {"intrinsic": 0.93, "Bader": 0.64}, "dipole_moment_D": 3.77, "highest_filled_level_eV": -6.72, "orbital_gap_eV": 5.91, "zero_point_energy_kJ_per_mol": 616.0, "entropy_at_298_K_J_per_mol_K": 450, "strongest_harmonic_infrared_bands_[cm⁻¹,km/mol]": [[423, 60], [600, 95], [961, 83], [3024, 85], [3109, 79]], "atoms_Å": "Pt 0.000 0.000 0.000; C 1.785 -0.185 -0.975; H 2.452 0.623 -0.662; H 2.287 -1.137 -0.784; H 1.625 -0.096 -2.053; O -0.375 1.627 -1.020; H 0.340 1.818 -1.627; C -1.305 -0.177 2.814; C 0.136 -0.694 2.891; C 0.666 -1.215 1.581; C -0.045 -2.007 0.663; C -1.452 -2.524 0.894; C -2.534 -1.594 0.331; C -2.188 -0.133 0.421; C -1.616 0.495 1.501; H -1.468 0.538 3.622; H -2.014 -0.988 2.983; H 0.790 0.125 3.200; H 0.224 -1.463 3.668; H 1.750 -1.263 1.531; H 0.551 -2.590 -0.033; H -1.605 -2.694 1.961; H -1.550 -3.502 0.420; H -3.494 -1.784 0.826; H -2.686 -1.826 -0.724; H -2.591 0.501 -0.362; H -1.593 1.580 1.484"}}, {"species": "CH4", "name": "methane", "formula": "CH4", "smiles": "C", "spin": "singlet"}], "run_times": ["search over shapes, conformers and spins, with the learned potential OrbMol-v2, 4 runs (3 to 29 atoms): 13 to 422 s each on 4 vCPUs (AMD EPYC).", "PBE0-D3(BJ) relaxations and vibrations, in the DFT code, 2 runs (27 to 29 atoms): 313 to 570 s each on 16 vCPUs (AMD EPYC).", "single points in four functionals, with PBE0's charges and bond orders, in the DFT code, 3 runs (27 to 32 atoms): 194 to 317 s each on 16 vCPUs (AMD EPYC).", "PBE0-D3(BJ) relaxations and vibrations, in the DFT code, 2 runs (3 to 5 atoms): 7 s each on 4 vCPUs (AMD EPYC).", "single points in four functionals, with PBE0's charges and bond orders, in the DFT code, 2 runs (3 to 5 atoms): 13 to 14 s each on 4 vCPUs (AMD EPYC).", "PBE0 single points without and with spin–orbit coupling, in the DFT code, 2 runs (27 to 29 atoms): 29 s each on 8 vCPUs (AMD EPYC).", "CCSD(T) in a triple-zeta basis, and MP2 in a quadruple-zeta one, in the DFT code, 3 runs (27 to 32 atoms): 57 to 95 s each on one H200.", "PBE0 single points without and with spin–orbit coupling, in the DFT code, 2 runs (3 to 5 atoms): 3 s each on 4 vCPUs (AMD EPYC).", "CCSD(T) in a triple-zeta basis, and MP2 in a quadruple-zeta one, in the DFT code, 2 runs (3 to 5 atoms): 3 to 5 s each on 4 vCPUs (AMD EPYC).", "search for the saddle point, with the learned potential OrbMol-v2 (32 atoms): 900 s on 4 vCPUs (AMD EPYC).", "PBE0-D3(BJ) saddle search and vibrations, in the DFT code (32 atoms): 395 s on 16 vCPUs (AMD EPYC).", "PBE0 single points without and with spin–orbit coupling, in the DFT code (32 atoms): 41 s on 16 vCPUs (AMD EPYC)."]}